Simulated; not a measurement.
{"formula": "Ti4IrGa", "space_group": "C2/m", "property": "relaxed structure and formation energy", "method": {"name": "r²SCAN", "program": "dft", "known_error": "On alloys and other crystals with few anions or none in our tests, it missed measured formation enthalpies by 0.05 eV per atom and volumes by 1.5% on average. Its competing phases and elements may have used any of our builds. Put on one zero, their energies agreed within 0.13 meV per atom in nine of ten, but about one magnetic run in fifty ended in another state."}, "notes": ["A learned potential took the relaxation's first steps, and DFT finished it. No distortion of lower symmetry was looked for, except any that an order of spins or orbitals brings, so the crystal may be unstable against one.", "The values with spin–orbit coupling rest on a further run, with no atom moved. All the others leave it out.", "The hull is built from a list of measured and predicted phases of these elements, in the same method. Most of those were relaxed by a learned potential and then loosely by DFT, which in a few left the potential's cell as it was.", "In our tests the cohesive energies of 22 transition metals missed by 0.4 eV per atom on average, and a compound carries its elements' errors in proportion.", "The states at the Fermi level are averaged over about 0.1 eV.", "A label such as Ti1 counts that element's sites, in the structure's order.", "The formation energy is relative to ω-Ti (lower in r²SCAN than its usual form), fcc Ir and α-Ga.", "Our list of phases has no other structure of this formula, so none was compared."], "structure": {"cell": {"a": 10.286, "b": 3.094, "c": 6.23, "beta": 107.56}, "sites": [["Ti", "4i", 0.3362, 0, 0.6735], ["Ti", "4i", 0.3388, 0, 0.1632], ["Ir", "2a", 0, 0, 0], ["Ga", "2c", 0, 0, 0.5]], "relaxed_in": "r²SCAN", "before_relaxation": {"source": "a calculated one from the Alexandria database", "space_group": "C2/m", "cell": {"a": 10.329, "b": 3.105, "c": 6.265, "beta": 107.58}, "sites": [["Ti", "4i", 0.3358, 0, 0.6733], ["Ti", "4i", 0.3385, 0, 0.1628], ["Ir", "2a", 0, 0, 0], ["Ga", "2c", 0, 0, 0.5]]}}, "values": {"formation_energy_eV_per_atom": -0.558, "energy_above_hull_meV_per_atom": 64, "cohesive_energy_eV_per_atom": 5.34, "band_gap_eV": 0.0, "states_at_fermi_level_per_eV_per_atom": 0.65, "unenhanced_sommerfeld_coefficient_mJ_per_K2_per_mol_of_atoms": 1.53, "density_g_per_cm3": 7.97, "volume_Å3_per_atom": 15.75, "magnetic_order": "none", "formation_energy_with_spin_orbit_eV_per_atom": -0.557, "band_gap_with_spin_orbit_eV": 0.0, "states_at_fermi_level_with_spin_orbit_per_eV_per_atom": 0.65, "dimensions_of_bonding": 3, "is_polar": false, "nearest_neighbours_Å": {"Ti–Ir": 2.68, "Ti–Ga": 2.73}, "neighbours": {"Ti1": "2 Ir at 2.70 Å, 2 Ga at 2.74 Å and 9 Ti at 2.79 to 3.19 Å", "Ti2": "2 Ir at 2.68 Å, 2 Ga at 2.73 Å and 9 Ti at 2.76 to 3.19 Å", "Ir": "8 Ti (4 at 2.68 and 4 at 2.70 Å), 2 Ir at 3.09 Å and 2 Ga at 3.12 Å", "Ga": "8 Ti (4 at 2.73 and 4 at 2.74 Å), 2 Ga at 3.09 Å and 2 Ir at 3.12 Å"}, "lowest_mixture_of_other_formulas": [{"formula": "Ti5Ga3", "space_group": "I4/mcm", "share_of_atoms": 0.444, "formation_energy_eV_per_atom": -0.507, "structure_is_from": "the Materials Project"}, {"formula": "Ti2Ir", "space_group": "I4/mmm", "share_of_atoms": 0.333, "formation_energy_eV_per_atom": -0.781, "structure_is_by_analogy": true}, {"formula": "Ti3Ir", "space_group": "Pm-3n", "share_of_atoms": 0.222, "formation_energy_eV_per_atom": -0.614, "structure_is_from": "the Materials Project"}], "energy_above_that_mixture_meV_per_atom": 64}, "notes_on_the_results": {"notes": ["No lower state came from starting with parallel spins."]}, "run_times": {"relaxation_and_ground_state": ["The learned potential PET-MAD, first guess at the structure, which DFT may not use (6 atoms): 15 s on 4 vCPUs (Intel Xeon).", "r²SCAN single point, 5 runs (6 atoms): from 10 s (400 k-points, light settings) to 17 s (972 k-points) on 4 vCPUs (AMD EPYC), summing to 71 s.", "r²SCAN relaxation (6 atoms, 432 k-points, 5 steps): 9 s on 16 vCPUs (AMD EPYC).", "r²SCAN single point with band energies (6 atoms, 540 k-points, bands at 614 k-points): 13 s on 16 vCPUs (AMD EPYC).", "r²SCAN single point with density of states (6 atoms, 225 k-points, 1,800-point k-mesh for the density of states): 10 s on 16 vCPUs (AMD EPYC).", "r²SCAN+SOC single point with density of states (6 atoms, 225 k-points, 1,800-point k-mesh for the density of states): 30 s on 16 vCPUs (AMD EPYC).", "Together these used 22 vCPU-minutes."]}}